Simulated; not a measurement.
{"formula": "LaSe", "space_group": "Fm-3m", "property": "relaxed structure and ground state", "method": {"name": "PBEsol", "program": "VASP 6.6.1", "in_general": "The crystal is relaxed with density functional theory in VASP, a plane-wave PAW code, using PBEsol, a GGA functional, with spin. DFT starts from a learned potential's guess (PET-MAD or PET-OMat) where that lies near the starting structure, and from the starting structure too where the guess goes far. A few collinear magnetic orders are tried wherever a moment survives, and the relaxation keeps the starting symmetry unless such an order lowers it. All this is at 0 K, for perfectly ordered crystals, without zero-point energy, spin–orbit coupling, a Hubbard U or long-range dispersion forces. VASP gives the energies, forces and stresses, and our own optimiser moves the atoms and the cell, with the stress corrected for the finite cutoff."}, "values": {"volume_Å3_per_atom": 27.27, "density_g_per_cm3": 6.63, "formation_energy_eV_per_atom": -2.025, "band_gap_eV": 0.0, "magnetic_order": "none"}, "structure": {"cell": {"a": 6.02}, "sites": [["La", "4a", 0, 0, 0], ["Se", "4b", 0.5, 0.5, 0.5]], "relaxed_in": "PBEsol", "starting_structure": "a measured one from the Crystallography Open Database", "before_relaxation": {"space_group": "Fm-3m", "cell": {"a": 6.044}, "sites": [["La", "4a", 0, 0, 0], ["Se", "4b", 0.5, 0.5, 0.5]]}}, "measured": ["Measured at an unlisted temperature: a = 6.044 Å (Inorganic Materials (USSR) 5, 217, 1969; COD 1539378). The relaxed volume is 1.2% smaller."], "notes_on_the_results": {"notes": ["Relaxed LaSe: space group Fm-3m, 2 atoms in the primitive cell, 27.27 Å³ per atom, 6.63 g/cm³", "Neighbours: La has 6 Se at 3.01 Å [LaSe₆ octahedron]. Se has 6 La at 3.01 Å.", "Formation energy: −2.025 eV per atom, from double hcp La (space group P6_3/mmc) and trigonal Se (space group P3_121).", "Magnetism: no moments. No lower state came from starting with parallel spins.", "Band gap (PBEsol): none, so it is a metal. The density of states at the Fermi level, averaged over about 0.1 eV, is 0.66 per eV per atom."]}, "run_times": {"this_calculation": ["VASP, PBEsol single point, 3 runs (2 atoms, light settings): from 8 s (9×9×9 k-mesh) to 11 s (5×5×5 k-mesh, spin-polarised) on 16 vCPUs (Intel Xeon), summing to 29 s.", "The learned potential PET-OMat, finite-difference Hessian to precondition DFT's relaxation, 2 runs (2 atoms): 11 s each on 4 vCPUs (AMD EPYC).", "VASP, PBEsol relaxation, 2 runs (2 atoms, 3 steps): 22 s (1,024 k-points) and 55 s (2,000 k-points) on 16 vCPUs (Intel Xeon).", "VASP, PBEsol single point with band energies (2 atoms, 9×9×9 k-mesh, bands at 83 k-points): 16 s on 16 vCPUs (Intel Xeon).", "Together these used 34 vCPU-minutes."]}}